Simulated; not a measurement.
{"material": "HfO2 with La on 6.25% of the cation sites and Ta on 6.25% of the cation sites, stress-free", "series": ["Fluorite oxides with 2 La on cation sites and 2 Ta on cation sites, in a cell of 32 formula units, stress-free: the host changes", "HfO2 with 2 X on cation sites and 2 Ta on cation sites, in a cell of 32 formula units, stress-free: the element X changes", "HfO2 with 2 La on cation sites and 2 X on cation sites, in a cell of 32 formula units, stress-free: the element X changes", "HfO2 with n La on cation sites and n Ta on cation sites, in a cell of 32 formula units, stress-free: the number n changes"], "method": "Plane-wave PAW DFT in our DFT code, with static nuclei, in a neutral periodic cell of 32 formula units, Hf28La2Ta2O64. Structures were searched with the learned potential PET-MAD, which also proposed the steps, and relaxed on r²SCAN+rVV10's forces at the k-point (¼, ¼, ¼). Values in r²SCAN, PBEsol and LDA are each relaxed again in that functional, on its own lattice, and HSE06's are single points on the r²SCAN+rVV10 structures. Energies, gaps and charges are taken on four k-points that include Γ, after a search for lower electronic states, which also tries spin in the main method, and in the others if the gap is narrow. A gap is between the last filled and the first empty level there, a defect's included. The smooth cutoff is centred at 570 eV, or 510 eV in HSE06. The cell's edges are free and its angles held, but for the monoclinic phase's own. The polar phase's long axis is a, its polar and spacer layers alternate along b, and its polar axis is c. Space groups are those of the pure oxides. Each phase was tested for a plateau by relaxing its atoms further, towards 0.001 eV/Å, and then its cell if they moved, and any fall of over 0.5 meV per formula unit was kept. The cations are in one fixed quasi-random arrangement. Coordinations are Hoppe's effective ones, with their weighted bond lengths. The search for the tetragonal phase leans against forms in which Hf and Zr lose their eighth bond, and of two searches for a sevenfold phase, one that keeps it whole is preferred to one that half collapses. Two cells' levels are lined up by the mean electrostatic potential at their O atoms. There is no vibrational, surface or interface energy.", "known_errors": ["The checks against measurements give mean differences, for r²SCAN+rVV10 unless another method is named. Our marks were set beforehand. A value's is in brackets, and changes between compositions or stresses have to be within 50% of their size, with 80% going the right way.", "The polar phase's lattice constants, against measured ones of HfO2 with Ce, Y or Zr and of ZrO2: 0.6% off on 16 values (mark 1%). This met our marks.", "The HSE06 gap, against a film of Hf0.5Zr0.5O2: 6% too high on 1 value (mark 10%). This met our marks.", "The tetragonal phase's energy over the monoclinic's at 0 K, against the heats of that change in hot HfO2 and ZrO2: 28% too high on 2 values (mark 30%); the change is 98% off. This missed our marks.", "Whether the dopants with which one lab found a high remanent polarisation (Y, La, Sr, Ba, Nd, Sm and Er) favour polar over monoclinic HfO2, at 6.25%, more than those with a low one (Al, Ga, In, Mg, Co and Ni): 42 of 42 pairs go the right way. This met our marks. The order within either group wasn't tested.", "Which way HfO2's phases move with more Y, Sr, Ba, Mg or Ce, against experiment: 5 of 6 go the right way. This met our marks. The wrong one is Mg's.", "Other dopants weren't checked, nor the effects of vacancies or strain.", "VASP's r²SCAN+rVV10 differs by 6% on 23 energies (of 36 meV per formula unit on average).", "In undoped crystals, on 33 energies (of 47 meV per formula unit on average), the differences from the RPA are 6% for r²SCAN+rVV10, 33% for r²SCAN, 13% for PBEsol, 35% for LDA and 50% for HSE06.", "A doped cell's stress-free phases are searched twice, the second time harder. So a lower form may remain.", "Another quasi-random arrangement of the dopants changed 84 energies between phases by 24% on average, and 28 meV per formula unit at most."], "doubts": ["Some of these results are doubtful; see the notes after them."], "energy_over_the_polar_phase_meV_per_formula_unit": {"monoclinic (P2₁/c)": {"r²SCAN+rVV10": -23.7, "r²SCAN": -41.0, "PBEsol": -40.7, "LDA": -28.3, "HSE06": -49.3, "methods_agree_on_the_sign": "yes"}, "antipolar orthorhombic (Pbca)": {"r²SCAN+rVV10": -19.0, "r²SCAN": -14.8, "PBEsol": -15.8, "LDA": -18.1, "HSE06": -12.2, "methods_agree_on_the_sign": "yes"}, "tetragonal (P4₂/nmc)": {"r²SCAN+rVV10": 42.9, "r²SCAN": 41.4, "PBEsol": 37.7, "LDA": 34.4, "HSE06": 38.3, "methods_agree_on_the_sign": "yes"}, "non-polar orthorhombic (Pbcn)": {"r²SCAN+rVV10": 48.2, "r²SCAN": 7.0, "PBEsol": 47.8, "HSE06": -10.8, "methods_agree_on_the_sign": "no among these, but there is no value in LDA"}}, "lowest_of_these": {"r²SCAN+rVV10": "monoclinic", "r²SCAN": "monoclinic", "PBEsol": "monoclinic", "LDA": "monoclinic", "HSE06": "monoclinic"}, "r²SCAN+rVV10_over_the_polar_phase_in_two_other_quasi_random_arrangements_searched_once_meV_per_formula_unit": [{"monoclinic": -31.7, "antipolar": -20.7, "Pbcn": 34.1}, {"monoclinic": -26.6, "antipolar": -18.2, "Pbcn": 24.8}], "changes": {"from": "HfO2, stress-free", "the monoclinic (P2₁/c) phase's energy over the polar phase's, in meV per formula unit": {"r²SCAN+rVV10": 20.5, "r²SCAN": 20.7, "PBEsol": 20.1, "LDA": 21.3, "HSE06": 20.0, "methods_agree_on_the_sign": "yes"}, "the antipolar orthorhombic (Pbca) phase's energy over the polar phase's, in meV per formula unit": {"r²SCAN+rVV10": 0.8, "r²SCAN": 1.2, "PBEsol": 0.9, "LDA": 0.5, "HSE06": 1.2, "methods_agree_on_the_sign": "too close to tell"}, "the tetragonal (P4₂/nmc) phase's energy over the polar phase's, in meV per formula unit": {"r²SCAN+rVV10": -38.4, "r²SCAN": -41.3, "PBEsol": -37.6, "LDA": -33.9, "HSE06": -38.9, "methods_agree_on_the_sign": "yes"}, "the non-polar orthorhombic (Pbcn) phase's energy over the polar phase's, in meV per formula unit": {"r²SCAN+rVV10": -17.7, "r²SCAN": -13.4, "PBEsol": -14.8, "HSE06": -6.7, "methods_agree_on_the_sign": "yes among these, but there is no value in LDA"}, "the polar phase's gap, in eV": {"r²SCAN+rVV10": -0.82, "r²SCAN": -0.81, "PBEsol": -0.71, "LDA": -0.72, "HSE06": -0.83, "methods_agree_on_the_sign": "yes"}, "the polar phase's last filled and first empty levels, in eV": {"HSE06": [0.06, -0.78]}}, "phases": {"polar orthorhombic (Pca2₁)": {"search": "PET-MAD relaxed 51 starts, of which 51 kept this phase, and r²SCAN+rVV10 refined 2.", "r²SCAN+rVV10": {"a_b_c_A": [5.255, 5.058, 5.079], "volume_per_cation_site_A3": 33.75, "by_element": {"La": {"coordination": 6.8, "bond_A": 2.365, "bader_charge_e": 2.15}, "Hf": {"coordination": 6.7, "bond_A": 2.134, "bader_charge_e": 2.73}, "Ta": {"coordination": 6.5, "bond_A": 2.045, "bader_charge_e": 3.03}, "O": {"coordination": 3.3, "bond_A": 2.131, "bader_charge_e": -1.36}}, "mean_anion_shifts_from_fluorite_A": {"tetragonal_along_a": 0.351, "polar_along_c": 0.282, "antipolar_along_c": 0.28}, "rms_shift_from_the_pure_phase_A": 0.11}, "r²SCAN": {"a_b_c_A": [5.274, 5.07, 5.095]}, "PBEsol": {"a_b_c_A": [5.251, 5.057, 5.077]}, "LDA": {"a_b_c_A": [5.203, 5.017, 5.033]}, "gap_eV": {"r²SCAN+rVV10": 4.16, "r²SCAN": 4.17, "PBEsol": 3.67, "LDA": 3.65, "HSE06": 5.31}}, "monoclinic (P2₁/c)": {"search": "PET-MAD relaxed 51 starts, of which 51 kept this phase, and r²SCAN+rVV10 refined 2.", "r²SCAN+rVV10": {"a_b_c_A": [5.277, 5.124, 5.218], "angles_deg": [90.0, 90.0, 98.8], "volume_per_cation_site_A3": 34.86, "by_element": {"La": {"coordination": 6.7, "bond_A": 2.348, "bader_charge_e": 2.14}, "Hf": {"coordination": 6.7, "bond_A": 2.129, "bader_charge_e": 2.72}, "Ta": {"coordination": 6.5, "bond_A": 2.044, "bader_charge_e": 3.03}, "O": {"coordination": 3.3, "bond_A": 2.129, "bader_charge_e": -1.35}}}, "r²SCAN": {"a_b_c_A": [5.331, 5.151, 5.208], "angles_deg": [90.0, 90.0, 99.1]}, "PBEsol": {"a_b_c_A": [5.297, 5.132, 5.206], "angles_deg": [90.0, 90.0, 99.3]}, "LDA": {"a_b_c_A": [5.23, 5.083, 5.175], "angles_deg": [90.0, 90.0, 99.2]}, "gap_eV": {"r²SCAN+rVV10": 4.09, "r²SCAN": 4.08, "PBEsol": 3.57, "LDA": 3.56, "HSE06": 5.21}, "last_filled_and_first_empty_levels'_shifts_from_the_polar_phase_eV": {"HSE06": [0.01, -0.08]}}, "antipolar orthorhombic (Pbca)": {"search": "PET-MAD relaxed 51 starts, of which 51 kept this phase, and r²SCAN+rVV10 refined 2.", "r²SCAN+rVV10": {"a_b_c_A": [5.238, 5.032, 5.083], "volume_per_cation_site_A3": 33.49, "by_element": {"La": {"coordination": 6.9, "bond_A": 2.37, "bader_charge_e": 2.15}, "Hf": {"coordination": 6.8, "bond_A": 2.136, "bader_charge_e": 2.73}, "Ta": {"coordination": 6.8, "bond_A": 2.053, "bader_charge_e": 3.04}, "O": {"coordination": 3.3, "bond_A": 2.133, "bader_charge_e": -1.36}}}, "r²SCAN": {"a_b_c_A": [5.249, 5.046, 5.098]}, "PBEsol": {"a_b_c_A": [5.235, 5.03, 5.08]}, "LDA": {"a_b_c_A": [5.194, 4.989, 5.036]}, "gap_eV": {"r²SCAN+rVV10": 4.08, "r²SCAN": 4.09, "PBEsol": 3.59, "LDA": 3.57, "HSE06": 5.23}, "last_filled_and_first_empty_levels'_shifts_from_the_polar_phase_eV": {"HSE06": [-0.02, -0.1]}}, "tetragonal (P4₂/nmc)": {"search": "PET-MAD relaxed 51 starts, of which 51 kept this phase, and r²SCAN+rVV10 refined 7.", "r²SCAN+rVV10": {"a_b_c_A": [5.193, 5.108, 5.1], "volume_per_cation_site_A3": 33.82, "by_element": {"La": {"coordination": 7.5, "bond_A": 2.412, "bader_charge_e": 2.15}, "Hf": {"coordination": 6.5, "bond_A": 2.131, "bader_charge_e": 2.73}, "Ta": {"coordination": 5.7, "bond_A": 2.002, "bader_charge_e": 3.02}, "O": {"coordination": 3.2, "bond_A": 2.132, "bader_charge_e": -1.36}}, "rms_shift_from_the_pure_phase_A": 0.28, "share_of_Hf_and_Zr_with_eight_bonds_of_those_that_vacancies_allow": 0.46}, "r²SCAN": {"a_b_c_A": [5.218, 5.12, 5.113]}, "PBEsol": {"a_b_c_A": [5.184, 5.105, 5.1]}, "LDA": {"a_b_c_A": [5.124, 5.065, 5.058]}, "gap_eV": {"r²SCAN+rVV10": 4.31, "r²SCAN": 4.34, "PBEsol": 3.82, "LDA": 3.77, "HSE06": 5.46}, "last_filled_and_first_empty_levels'_shifts_from_the_polar_phase_eV": {"HSE06": [-0.09, 0.06]}}, "non-polar orthorhombic (Pbcn)": {"search": "PET-MAD relaxed 51 starts, of which 51 kept this phase, and r²SCAN+rVV10 refined 2.", "r²SCAN+rVV10": {"a_b_c_A": [5.677, 4.961, 5.201], "volume_per_cation_site_A3": 36.62, "by_element": {"La": {"coordination": 6.2, "bond_A": 2.37, "bader_charge_e": 2.17}, "Hf": {"coordination": 5.8, "bond_A": 2.083, "bader_charge_e": 2.73}, "Ta": {"coordination": 5.6, "bond_A": 1.987, "bader_charge_e": 3.04}, "O": {"coordination": 2.8, "bond_A": 2.081, "bader_charge_e": -1.36}}}, "r²SCAN": {"a_b_c_A": [5.75, 4.95, 5.239]}, "PBEsol": {"a_b_c_A": [5.684, 4.958, 5.199]}, "gap_eV": {"r²SCAN+rVV10": 4.63, "r²SCAN": 4.63, "PBEsol": 4.14, "HSE06": 5.79}, "last_filled_and_first_empty_levels'_shifts_from_the_polar_phase_eV": {"HSE06": [-0.28, 0.2]}}}, "r²SCAN+rVV10_structure_of_the_polar_phase": {"cell_A": [[10.51, 0.0, 0.0], [0.0, 10.116, 0.0], [0.0, 0.0, 10.158]], "fractional_positions": {"La": "0.0069 0.0014 0.0021; 0.5075 0.4992 0.5003", "Hf": "0.0169 0.0084 0.5008; 0.9857 0.2453 0.2532; 0.9855 0.2434 0.7496; 0.0152 0.5098 0.9992; 0.0170 0.5085 0.4996; 0.9822 0.7403 0.2550; 0.9823 0.7384 0.7450; 0.2360 0.0092 0.2498; 0.2347 0.0109 0.7493; 0.2642 0.2411 0.9975; 0.2656 0.2358 0.4968; 0.2337 0.5093 0.7526; 0.2706 0.7411 0.9986; 0.2646 0.7471 0.5033; 0.5182 0.0094 0.0000; 0.5159 0.0087 0.4971; 0.4864 0.2384 0.2464; 0.4830 0.2383 0.7531; 0.5163 0.5074 0.0004; 0.4859 0.7437 0.2496; 0.7350 0.0115 0.2507; 0.7353 0.0103 0.7502; 0.7661 0.2478 0.0034; 0.7704 0.2395 0.5013; 0.7353 0.5116 0.2490; 0.7348 0.5079 0.7510; 0.7653 0.7389 0.9978; 0.7649 0.7424 0.4996", "Ta": "0.2327 0.5104 0.2473; 0.4857 0.7446 0.7504", "O": "0.1392 0.1554 0.1340; 0.1192 0.1439 0.3767; 0.1325 0.1436 0.6237; 0.1291 0.1570 0.8680; 0.0701 0.4191 0.1872; 0.1913 0.4136 0.4208; 0.0708 0.4104 0.6784; 0.1859 0.4146 0.9326; 0.1411 0.6421 0.1273; 0.1144 0.6421 0.3743; 0.1350 0.6428 0.6235; 0.1165 0.6435 0.8745; 0.0767 0.9031 0.2037; 0.1875 0.9133 0.4386; 0.0688 0.9079 0.6815; 0.1983 0.9033 0.9212; 0.3834 0.1118 0.1227; 0.3691 0.0902 0.3739; 0.3828 0.1068 0.6238; 0.3692 0.1031 0.8753; 0.3145 0.3541 0.1821; 0.4286 0.3131 0.4202; 0.3233 0.3491 0.6693; 0.4315 0.3393 0.9321; 0.3830 0.6023 0.1278; 0.3494 0.6167 0.3647; 0.3801 0.6229 0.6398; 0.3708 0.6073 0.8766; 0.3249 0.8458 0.1709; 0.4377 0.8347 0.4329; 0.3256 0.8453 0.6827; 0.4439 0.8356 0.9229; 0.6329 0.1446 0.1231; 0.6176 0.1423 0.3722; 0.6338 0.1409 0.6241; 0.6131 0.1444 0.8761; 0.5663 0.4095 0.1820; 0.6976 0.4012 0.4196; 0.5746 0.4036 0.7036; 0.6861 0.4166 0.9385; 0.6313 0.6440 0.1222; 0.6272 0.6561 0.3683; 0.6333 0.6562 0.6359; 0.6130 0.6483 0.8734; 0.5696 0.9109 0.1802; 0.6850 0.9138 0.4337; 0.5634 0.9050 0.6857; 0.6881 0.9135 0.9317; 0.8730 0.1204 0.1372; 0.8701 0.1051 0.3785; 0.8868 0.1047 0.6267; 0.8548 0.1217 0.8677; 0.8254 0.3519 0.1765; 0.9427 0.3366 0.4339; 0.8209 0.3430 0.6768; 0.9396 0.3389 0.9329; 0.8853 0.6112 0.1237; 0.8687 0.6036 0.3752; 0.8820 0.6050 0.6220; 0.8663 0.5934 0.8745; 0.8236 0.8483 0.1716; 0.9328 0.8383 0.4321; 0.8172 0.8434 0.6775; 0.9264 0.8178 0.9171"}}, "notes_on_the_results": {"doubts": ["The cell that is listed as tetragonal is so only on average. It has distorted with the cell's own period, and only 46% of the Hf and Zr that could have eight bonds keep them. An undistorted tetragonal phase would lie higher.", "In LDA, the Pbcn phase relaxed to a structure nearer to the polar phase. It ended 0.11 Å rms from the pure polar phase, with 0 atoms over 0.7 Å from its sites, and 6% of the way to another variant of it."]}, "run_times": ["one phase's search with PET-MAD, and its r²SCAN+rVV10 relaxations in our DFT code, 20 runs (96 atoms): 164 to 1,453 s each on 8 vCPUs (AMD EPYC).", "tighter r²SCAN+rVV10 relaxations of the phases in our DFT code, 13 runs (96 atoms): 53 to 610 s each on 8 vCPUs (AMD EPYC, Intel Xeon).", "r²SCAN+rVV10 single points in our DFT code, with a search for lower electronic states and Bader charges (96 atoms): 916 s on 16 vCPUs (AMD EPYC).", "the phases, bands and saddle relaxed again in r²SCAN, in our DFT code, with steps from PET-MAD (96 atoms): 1,937 s on 8 vCPUs (Intel Xeon).", "tighter r²SCAN relaxations of the phases in our DFT code (96 atoms): 737 s on 8 vCPUs (Intel Xeon).", "r²SCAN single points in our DFT code, with a search for lower electronic states (96 atoms): 436 s on 16 vCPUs (AMD EPYC).", "the phases, bands and saddle relaxed again in PBEsol, in our DFT code, with steps from PET-MAD (96 atoms): 1,365 s on 8 vCPUs (AMD EPYC).", "tighter PBEsol relaxations of the phases in our DFT code (96 atoms): 246 s on 8 vCPUs (Intel Xeon).", "PBEsol single points in our DFT code, with a search for lower electronic states (96 atoms): 270 s on 16 vCPUs (Intel Xeon).", "the phases, bands and saddle relaxed again in LDA, in our DFT code, with steps from PET-MAD (96 atoms): 1,668 s on 8 vCPUs (Intel Xeon).", "tighter LDA relaxations of the phases in our DFT code (96 atoms): 721 s on 8 vCPUs (Intel Xeon).", "LDA single points in our DFT code, with a search for lower electronic states (96 atoms): 85 s on 16 vCPUs (AMD EPYC).", "HSE06 single points in our DFT code, with a search for lower electronic states (96 atoms): 81 s on one H200.", "r²SCAN+rVV10 single points in our DFT code, with a search for lower electronic states, 3 runs (96 atoms): 97 to 181 s each on 16 vCPUs (AMD EPYC).", "HSE06 single points in our DFT code, with a search for lower electronic states (96 atoms): 99 s on one H100."]}